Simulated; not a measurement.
{"formula": "Ti2TaIr", "space_group": "P4_2/mmc", "property": "relaxed structure and formation energy", "method": {"name": "r²SCAN", "program": "our DFT code", "known_error": "On alloys and other crystals with few anions or none in our tests, it missed measured formation enthalpies by 0.05 eV per atom and volumes by 1.5% on average. Its competing phases and elements may have used any of our builds. Put on one zero, their energies agreed within 0.13 meV per atom in nine of ten, but about one magnetic run in fifty ended in another state."}, "notes": ["A learned potential took the relaxation's first steps, and DFT finished it. No distortion of lower symmetry was looked for, except any that an order of spins or orbitals brings, so the crystal may be unstable against one.", "The values with spin–orbit coupling rest on a further run, with no atom moved and the spins started along c. All the others leave it out. In our tests on six compounds, our DFT code and VASP differed by 0.01 eV per atom on average in the coupling's effect on the formation energy.", "The hull is built from a list of measured and predicted phases of these elements, in the same method. Most of those were relaxed by a learned potential and then loosely by DFT, which in a few left the potential's cell as it was.", "In our tests the cohesive energies of 22 transition metals missed by 0.4 eV per atom on average, and a compound carries its elements' errors in proportion.", "The states at the Fermi level are averaged over about 0.1 eV.", "The formation energy is relative to ω-Ti (lower in r²SCAN than its usual form), bcc Ta and fcc Ir."], "caution": "Some of these results are doubtful; see the notes after them.", "structure": {"cell": {"a": 5.032, "c": 5.088}, "sites": [["Ti", "4j", 0.2505, 0, 0], ["Ta", "2f", 0.5, 0.5, 0.25], ["Ir", "2c", 0, 0.5, 0]], "relaxed_in": "r²SCAN", "before_relaxation": {"source": "a calculated one from the Open Quantum Materials Database", "space_group": "P4_2/mmc", "cell": {"a": 5.008, "c": 5.157}, "sites": [["Ti", "4j", 0.251, 0, 0], ["Ta", "2f", 0.5, 0.5, 0.25], ["Ir", "2c", 0, 0.5, 0]]}}, "values": {"formation_energy_eV_per_atom": -0.603, "energy_above_hull_meV_per_atom": 0, "cohesive_energy_eV_per_atom": 6.71, "band_gap_eV": 0.0, "states_at_fermi_level_per_eV_per_atom": 0.68, "unenhanced_sommerfeld_coefficient_mJ_per_K2_per_mol_of_atoms": 1.61, "density_g_per_cm3": 12.09, "volume_Å3_per_atom": 16.11, "magnetic_order": "antiferromagnetic", "kind_of_order_is_decided_in_this_method": false, "net_moment_μB_per_formula_unit": 0.0, "formation_energy_with_spin_orbit_eV_per_atom": -0.614, "band_gap_with_spin_orbit_eV": 0.0, "states_at_fermi_level_with_spin_orbit_per_eV_per_atom": 0.69, "dimensions_of_bonding": 3, "is_polar": false, "nearest_neighbours_Å": {"Ti–Ti": 2.51, "Ta–Ta": 2.54, "Ti–Ir": 2.81}, "neighbours": {"Ti": "6 Ti (1 at 2.51, 1 at 2.52 and 4 at 3.11 Å), 4 Ir (2 at 2.81 and 2 at 2.84 Å) and 4 Ta at 3.09 Å", "Ta": "2 Ta at 2.54 Å (180° apart), 4 Ir at 2.82 Å and 8 Ti at 3.09 Å", "Ir": "8 Ti (4 at 2.81 and 4 at 2.84 Å) and 4 Ta at 2.82 Å [icosahedron]"}, "lowest_mixture_of_other_formulas": [{"formula": "Ti5TaIr2", "space_group": "P-4m2", "share_of_atoms": 0.5, "formation_energy_eV_per_atom": -0.609, "structure_is_from": "OQMD"}, {"formula": "Ti3Ta3Ir2", "space_group": "R32", "share_of_atoms": 0.5, "formation_energy_eV_per_atom": -0.595, "structure_is_from": "OQMD"}], "energy_above_that_mixture_meV_per_atom": -1}, "notes_on_the_results": {"notes": ["Another structure of this formula, one from OQMD in space group Ama2, lies 1 meV per atom above the crystal, which counts as a tie, and has nearly the same volume.", "The magnetic order is undecided, since the lowest states are too close to rank with confidence. DFT often gives a metal weak moments that the real one lacks, so this one's may not be real."]}, "run_times": {"relaxation_and_ground_state": ["The learned potential PET-MAD, first guess at the structure, which DFT may not use (8 atoms): 9 s on 4 vCPUs (AMD EPYC).", "Our DFT code, r²SCAN single point, 14 runs: from 6 s (8 atoms, 5×5×5 k-mesh, spin-polarised) to 52 s (16 atoms, 5×5×5 k-mesh, spin-polarised, light settings) on 4 vCPUs, summing to 4.6 min.", "Our DFT code, r²SCAN single point, 2 runs (spin-polarised): 13 s (8 atoms, 686 k-points) and 23 s (16 atoms, 128 k-points, light settings) on 16 vCPUs (AMD EPYC).", "Our DFT code, r²SCAN relaxation (8 atoms, 288 k-points, spin-polarised, 6 steps): 14 s on 16 vCPUs (AMD EPYC).", "Our DFT code, r²SCAN single point with band energies (8 atoms, 686 k-points, bands at 280 k-points, spin-polarised): 21 s on 16 vCPUs (AMD EPYC).", "Our DFT code, r²SCAN single point with density of states (8 atoms, 128 k-points, 1,024-point k-mesh for the density of states, spin-polarised): 13 s on 16 vCPUs (AMD EPYC).", "Our DFT code, r²SCAN+SOC single point with density of states (8 atoms, 128 k-points, 1,024-point k-mesh for the density of states): 24 s on 16 vCPUs (AMD EPYC).", "Together these used 48 vCPU-minutes."]}}